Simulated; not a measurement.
{"formula": "BaAgAu2Si", "space_group": "P4/mmm", "property": "Bader charges", "method": {"name": "r²SCAN, with Bader's analysis of the density", "program": "our DFT code", "known_error": "In our tests on over 100 crystals, our DFT code's and VASP's mean charges of an element differed by 0.01 e in the median, and by about 0.3 e at most, in perchlorates, where our DFT code's match a calculation with all the electrons."}, "notes": ["A Bader charge is not an oxidation state: in a salt it's usually smaller, and in an alloy it also counts how the atoms share the space.", "Our own script averages the atoms' charges, and gives any maximum of the density on a bond between two like atoms of a non-metal or metalloid to those atoms.", "Electrons between the atoms, as in an electride, count as an atom's unless the density has a maximum there.", "The values leave out spin–orbit coupling."], "values": {"mean_charges_e": {"Ba": 1.39, "Ag": -0.31, "Au": -0.87, "Si": 0.66}, "mean_basin_volumes_Å3": {"Ba": 26.7, "Ag": 24.3, "Au": 29.1, "Si": 12.8}}, "structure": {"cell": {"a": 4.992, "c": 4.894}, "sites": [["Ba", "1a", 0, 0, 0], ["Ag", "1c", 0.5, 0.5, 0], ["Au", "2e", 0, 0.5, 0.5], ["Si", "1d", 0.5, 0.5, 0.5]], "relaxed_in": "r²SCAN", "starting_structure": "a calculated one from the Alexandria database"}, "ground_state": {"method": "r²SCAN", "program": "our DFT code", "energy_above_hull_meV_per_atom": 133, "magnetic_order": "none"}, "run_times": {"this_property": ["Our DFT code, r²SCAN single point with Bader charges (5 atoms, 686 k-points): 22 s on 4 vCPUs (Intel Xeon)."]}}